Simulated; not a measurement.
{"formula": "GaAl3N4", "space_group": "Pmn2_1", "property": "core-level binding energy in X-ray photoemission", "of": {"line": "N 1s"}, "method": {"name": "HSE06 without the valence electrons' spin–orbit coupling, with a core electron taken out of one atom in a supercell of 64 atoms, and the valence electrons relaxed (ΔSCF)", "program": "dft", "known_error": "In our tests without moments, this calculation in HSE06 missed 25 measured lines of B to Ti by 0.45 eV on average, mostly on the low side."}, "notes": ["The hole leaves the supercell charged. The DFT code adds 0.53 eV for its periodic images, with the electrons' permittivity of 4.4 to 4.6 that it gives in r²SCAN.", "Counted from the valence band's top, an energy tells as much of that top as of the atom's charge, and a spectrum that is counted from the Fermi level would lie higher.", "The sites of N are numbered as the structure lists them, and a value without a site is the mean over its atoms.", "The energies are the calculation's own, with no measured line to set their scale. In the supercell, the DFT code's search for a lower state of the electrons was off. Satellites, vibrations and surfaces are left out.", "The remaining notes are on the crystal's structure and ground state.", "The gap in r²SCAN is typically 20 to 30% too narrow, by our tests."], "structure": {"cell": {"a": 6.248, "b": 5.41, "c": 5.039}, "sites": [["Ga", "2a", 0, 0.1661, 0], ["Al", "2a", 0, 0.8314, 0.4996], ["Al", "4b", 0.2499, 0.3339, 0.4995], ["N", "2a", 0, 0.1651, 0.3899], ["N", "2a", 0, 0.8248, 0.876], ["N", "4b", 0.2444, 0.6631, 0.3758]], "relaxed_in": "r²SCAN", "starting_structure": "a calculated one from the Alexandria database"}, "values": {"binding_energy_from_the_valence_band_top_eV": 393.96, "binding_energy_from_the_valence_band_top_by_site_eV": {"N1": 393.99, "N2": 393.96, "N3": 393.94}, "counted_from": "the valence band's top"}, "ground_state": {"method": "r²SCAN", "program": "dft", "energy_above_hull_meV_per_atom": 2, "magnetic_order": "none"}, "notes_on_the_results": {"notes": ["The same calculation in plain r²SCAN gives a mean of 394.99 eV. Part of that difference is the core's own, and alike in all of the element's crystals."]}, "run_times": {"this_property": ["HSE06 single point (16 atoms, 32 k-points): 16 s on 16 vCPUs (AMD EPYC).", "r²SCAN DFPT permittivity and Born charges with their ground state (16 atoms, 54 k-points, further k-points of its own for the field's response): 11 s on 16 vCPUs (AMD EPYC).", "pydefect, image-charge correction: 2 s on 4 vCPUs (AMD EPYC).", "HSE06 ΔSCF core-level binding energy from a ground state and a spin-polarised core-hole run, 3 runs (64 atoms, 8 k-points): 11 to 20 min each on 16 vCPUs (AMD EPYC), summing to 43 min.", "r²SCAN single point (16 atoms, 32 k-points): 8 s on 4 vCPUs (AMD EPYC).", "r²SCAN ΔSCF core-level binding energy from a ground state and a spin-polarised core-hole run, 3 runs (64 atoms, 8 k-points): 42 to 56 s each on 16 vCPUs (AMD EPYC), summing to 2.4 min.", "Together these used 12 vCPU-hours."]}}